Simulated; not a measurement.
{"series": "A molecule breaks one of a surface atom's bonds (the proton's relay: none; the surface: amorphous SiO₂ with 1.4 free OH per nm²; the site: 1; the bond: to *O (a back bond); the atom's end groups: F₃; the atom's bonds to the solid: 1; the earlier steps: 2 × HF)", "what_changes": "the etchant", "about": "These values are gathered from the members' own records, and the series may have further members that aren't given here. A pair of members is compared in the methods that have both. The methods disagree on it if two put it in opposite orders, each by more than any stated margin, and it's otherwise too close to tell if one is within that margin. Signs are counted likewise. A percentage is null where the mean size is within the margin. Agreement between methods doesn't show that they're right.", "quantities": [{"quantity": "the barrier from the lowest earlier minimum on the surface to the saddle, in eV", "methods_and_checks": ["Plane-wave PAW DFT on slabs in VASP 6.6.1, with no zero-point terms. A learned potential proposed the structures, r²SCAN+rVV10 converged them, and any other method is a single point on those. Where 17 saddles from the same search were set against experiments, mostly for small molecules on silicon and metals, r²SCAN+rVV10's energy from the gas was off by 0.38 eV on average (70% of their mean size), and too low in 16. Against seven measured activation energies of eliminations from silanes, halodisilanes and germanes in the gas, r²SCAN+rVV10 with zero-point terms was off by 0.18 eV on average (8%), and missed our mark on the changes between like reactions (0.28 eV off, or about 100% of their mean size). On those molecules ωB97M-V (7%) and CCSD(T) (5%) met our marks. The highest step of one atom's removal didn't predict the measured activation energies of eight whole etches of Si and SiO₂, and missed our mark. Three of those, all by halogens or their atoms, had a stage for which no path to a stable product was found, and the other five were off by 0.8 eV on average (about 80%). These checks, and any counts of repeated searches, are from calculations in our DFT code, another code. The quickest 26 of 28 steps that were searched afresh in both codes had the same sort of outcome, though in one a search found only a part of the path. Their r²SCAN+rVV10 barriers and other energies differed by a mean 0.018 eV (under 2%), and by at most 0.05 eV but for two reaction energies (0.13 and 0.28 eV), whose searches probably found different products. The other 2 weren't compared. RPBE has no dispersion term, so can put a state that dispersion binds, as it does a large adsorbed molecule, far too high. The methods' agreement is therefore also counted without it. A value “on a cluster” is a hybrid's on the slab, corrected to the named method on a cluster that is cut from it, and so isn't independent of that hybrid's."], "members": [{"member": "HCl", "note": "Its own record lists a doubt.", "r²SCAN+rVV10": 1.26, "CCSD(T) on a cluster": 1.52, "HSE06-D3(BJ)": 1.32, "rev-vdW-DF2": 1.23, "RPBE": 1.29, "ωB97M-V on a cluster": 1.39}, {"member": "HF", "note": "Its own record lists a doubt.", "r²SCAN+rVV10": 1.11, "HSE06-D3(BJ)": 1.14, "rev-vdW-DF2": 1.06, "RPBE": 1.07}, {"member": "H₂O", "note": "Its own record lists a doubt.", "r²SCAN+rVV10": 1.04, "CCSD(T) on a cluster": 1.27, "HSE06-D3(BJ)": 1.09, "rev-vdW-DF2": 0.97, "RPBE": 1.23, "ωB97M-V on a cluster": 1.15}], "agreement": {"margin": 0.03, "all methods but CCSD(T) on a cluster and RPBE and ωB97M-V on a cluster": {"on_each_member's_sign": {"agree": 3, "disagree": 0}, "on_each_pair's_order": {"agree": 3, "disagree": 0}}, "all methods": {"on_each_member's_sign": {"agree": 3, "disagree": 0}, "on_each_pair's_order": {"agree": 2, "disagree": 1}}, "HSE06-D3(BJ) against r²SCAN+rVV10": {"on_each_member's_sign": {"agree": 3, "disagree": 0}, "on_each_pair's_order": {"agree": 3, "disagree": 0}, "mean_difference": 0.0467, "mean_absolute_difference_as_percent_of_the_mean_size": 4.1, "mean_absolute_difference_in_changes_between_members_as_percent_of_their_mean_size": 13.6}, "rev-vdW-DF2 against r²SCAN+rVV10": {"on_each_member's_sign": {"agree": 3, "disagree": 0}, "on_each_pair's_order": {"agree": 3, "disagree": 0}, "mean_difference": -0.05, "mean_absolute_difference_as_percent_of_the_mean_size": 4.4, "mean_absolute_difference_in_changes_between_members_as_percent_of_their_mean_size": 18.2}, "RPBE against r²SCAN+rVV10": {"on_each_member's_sign": {"agree": 3, "disagree": 0}, "on_each_pair's_order": {"agree": 2, "disagree": 1}, "mean_difference": 0.06, "mean_absolute_difference_as_percent_of_the_mean_size": 7.6, "mean_absolute_difference_in_changes_between_members_as_percent_of_their_mean_size": 104.5}, "CCSD(T) on a cluster against r²SCAN+rVV10": {"on_each_member's_sign": {"agree": 2, "disagree": 0}, "on_each_pair's_order": {"agree": 1, "disagree": 0}, "mean_difference": 0.245, "mean_absolute_difference_as_percent_of_the_mean_size": 21.3, "mean_absolute_difference_in_changes_between_members_as_percent_of_their_mean_size": 13.6}, "ωB97M-V on a cluster against r²SCAN+rVV10": {"on_each_member's_sign": {"agree": 2, "disagree": 0}, "on_each_pair's_order": {"agree": 1, "disagree": 0}, "mean_difference": 0.12, "mean_absolute_difference_as_percent_of_the_mean_size": 10.4, "mean_absolute_difference_in_changes_between_members_as_percent_of_their_mean_size": 9.1}}}, {"quantity": "the largest rise on the whole way from the reactants to the products, any desorption included, in eV", "methods_and_checks": ["Plane-wave PAW DFT on slabs in VASP 6.6.1, with no zero-point terms. A learned potential proposed the structures, r²SCAN+rVV10 converged them, and any other method is a single point on those. Where 17 saddles from the same search were set against experiments, mostly for small molecules on silicon and metals, r²SCAN+rVV10's energy from the gas was off by 0.38 eV on average (70% of their mean size), and too low in 16. Against seven measured activation energies of eliminations from silanes, halodisilanes and germanes in the gas, r²SCAN+rVV10 with zero-point terms was off by 0.18 eV on average (8%), and missed our mark on the changes between like reactions (0.28 eV off, or about 100% of their mean size). On those molecules ωB97M-V (7%) and CCSD(T) (5%) met our marks. The highest step of one atom's removal didn't predict the measured activation energies of eight whole etches of Si and SiO₂, and missed our mark. Three of those, all by halogens or their atoms, had a stage for which no path to a stable product was found, and the other five were off by 0.8 eV on average (about 80%). These checks, and any counts of repeated searches, are from calculations in our DFT code, another code. The quickest 26 of 28 steps that were searched afresh in both codes had the same sort of outcome, though in one a search found only a part of the path. Their r²SCAN+rVV10 barriers and other energies differed by a mean 0.018 eV (under 2%), and by at most 0.05 eV but for two reaction energies (0.13 and 0.28 eV), whose searches probably found different products. The other 2 weren't compared. RPBE has no dispersion term, so can put a state that dispersion binds, as it does a large adsorbed molecule, far too high. The methods' agreement is therefore also counted without it. A value “on a cluster” is a hybrid's on the slab, corrected to the named method on a cluster that is cut from it, and so isn't independent of that hybrid's."], "members": [{"member": "HCl", "note": "Its own record lists a doubt.", "r²SCAN+rVV10": 1.26, "CCSD(T) on a cluster": 1.52, "HSE06-D3(BJ)": 1.32, "rev-vdW-DF2": 1.23, "RPBE": 1.4, "ωB97M-V on a cluster": 1.39}, {"member": "HF", "note": "Its own record lists a doubt.", "r²SCAN+rVV10": 1.11, "HSE06-D3(BJ)": 1.14, "rev-vdW-DF2": 1.06, "RPBE": 1.07}, {"member": "H₂O", "note": "Its own record lists a doubt.", "r²SCAN+rVV10": 1.04, "CCSD(T) on a cluster": 1.27, "HSE06-D3(BJ)": 1.09, "rev-vdW-DF2": 0.97, "RPBE": 1.23, "ωB97M-V on a cluster": 1.15}], "agreement": {"margin": 0.03, "all methods but CCSD(T) on a cluster and RPBE and ωB97M-V on a cluster": {"on_each_member's_sign": {"agree": 3, "disagree": 0}, "on_each_pair's_order": {"agree": 3, "disagree": 0}}, "all methods": {"on_each_member's_sign": {"agree": 3, "disagree": 0}, "on_each_pair's_order": {"agree": 2, "disagree": 1}}, "HSE06-D3(BJ) against r²SCAN+rVV10": {"on_each_member's_sign": {"agree": 3, "disagree": 0}, "on_each_pair's_order": {"agree": 3, "disagree": 0}, "mean_difference": 0.0467, "mean_absolute_difference_as_percent_of_the_mean_size": 4.1, "mean_absolute_difference_in_changes_between_members_as_percent_of_their_mean_size": 13.6}, "rev-vdW-DF2 against r²SCAN+rVV10": {"on_each_member's_sign": {"agree": 3, "disagree": 0}, "on_each_pair's_order": {"agree": 3, "disagree": 0}, "mean_difference": -0.05, "mean_absolute_difference_as_percent_of_the_mean_size": 4.4, "mean_absolute_difference_in_changes_between_members_as_percent_of_their_mean_size": 18.2}, "RPBE against r²SCAN+rVV10": {"on_each_member's_sign": {"agree": 3, "disagree": 0}, "on_each_pair's_order": {"agree": 2, "disagree": 1}, "mean_difference": 0.0967, "mean_absolute_difference_as_percent_of_the_mean_size": 10.9, "mean_absolute_difference_in_changes_between_members_as_percent_of_their_mean_size": 104.5}, "CCSD(T) on a cluster against r²SCAN+rVV10": {"on_each_member's_sign": {"agree": 2, "disagree": 0}, "on_each_pair's_order": {"agree": 1, "disagree": 0}, "mean_difference": 0.245, "mean_absolute_difference_as_percent_of_the_mean_size": 21.3, "mean_absolute_difference_in_changes_between_members_as_percent_of_their_mean_size": 13.6}, "ωB97M-V on a cluster against r²SCAN+rVV10": {"on_each_member's_sign": {"agree": 2, "disagree": 0}, "on_each_pair's_order": {"agree": 1, "disagree": 0}, "mean_difference": 0.12, "mean_absolute_difference_as_percent_of_the_mean_size": 10.4, "mean_absolute_difference_in_changes_between_members_as_percent_of_their_mean_size": 9.1}}}, {"quantity": "the saddle's energy from the gas, in eV", "methods_and_checks": ["Plane-wave PAW DFT on slabs in VASP 6.6.1, with no zero-point terms. A learned potential proposed the structures, r²SCAN+rVV10 converged them, and any other method is a single point on those. Where 17 saddles from the same search were set against experiments, mostly for small molecules on silicon and metals, r²SCAN+rVV10's energy from the gas was off by 0.38 eV on average (70% of their mean size), and too low in 16. Against seven measured activation energies of eliminations from silanes, halodisilanes and germanes in the gas, r²SCAN+rVV10 with zero-point terms was off by 0.18 eV on average (8%), and missed our mark on the changes between like reactions (0.28 eV off, or about 100% of their mean size). On those molecules ωB97M-V (7%) and CCSD(T) (5%) met our marks. The highest step of one atom's removal didn't predict the measured activation energies of eight whole etches of Si and SiO₂, and missed our mark. Three of those, all by halogens or their atoms, had a stage for which no path to a stable product was found, and the other five were off by 0.8 eV on average (about 80%). These checks, and any counts of repeated searches, are from calculations in our DFT code, another code. The quickest 26 of 28 steps that were searched afresh in both codes had the same sort of outcome, though in one a search found only a part of the path. Their r²SCAN+rVV10 barriers and other energies differed by a mean 0.018 eV (under 2%), and by at most 0.05 eV but for two reaction energies (0.13 and 0.28 eV), whose searches probably found different products. The other 2 weren't compared. RPBE has no dispersion term, so can put a state that dispersion binds, as it does a large adsorbed molecule, far too high. The methods' agreement is therefore also counted without it. A value “on a cluster” is a hybrid's on the slab, corrected to the named method on a cluster that is cut from it, and so isn't independent of that hybrid's."], "members": [{"member": "HCl", "note": "Its own record lists a doubt.", "r²SCAN+rVV10": 0.84, "CCSD(T) on a cluster": 1.16, "HSE06-D3(BJ)": 0.93, "rev-vdW-DF2": 0.86, "RPBE": 1.4, "ωB97M-V on a cluster": 1.01}, {"member": "HF", "note": "Its own record lists a doubt.", "r²SCAN+rVV10": 0.54, "CCSD(T) on a cluster": 0.83, "HSE06-D3(BJ)": 0.69, "rev-vdW-DF2": 0.58, "RPBE": 0.95, "ωB97M-V on a cluster": 0.7}, {"member": "H₂O", "note": "Its own record lists a doubt.", "r²SCAN+rVV10": 0.41, "CCSD(T) on a cluster": 0.73, "HSE06-D3(BJ)": 0.55, "rev-vdW-DF2": 0.42, "RPBE": 1.1, "ωB97M-V on a cluster": 0.59}], "agreement": {"margin": 0.03, "all methods but CCSD(T) on a cluster and RPBE and ωB97M-V on a cluster": {"on_each_member's_sign": {"agree": 3, "disagree": 0}, "on_each_pair's_order": {"agree": 3, "disagree": 0}}, "all methods": {"on_each_member's_sign": {"agree": 3, "disagree": 0}, "on_each_pair's_order": {"agree": 2, "disagree": 1}}, "HSE06-D3(BJ) against r²SCAN+rVV10": {"on_each_member's_sign": {"agree": 3, "disagree": 0}, "on_each_pair's_order": {"agree": 3, "disagree": 0}, "mean_difference": 0.127, "mean_absolute_difference_as_percent_of_the_mean_size": 21.2, "mean_absolute_difference_in_changes_between_members_as_percent_of_their_mean_size": 14.0}, "rev-vdW-DF2 against r²SCAN+rVV10": {"on_each_member's_sign": {"agree": 3, "disagree": 0}, "on_each_pair's_order": {"agree": 3, "disagree": 0}, "mean_difference": 0.0233, "mean_absolute_difference_as_percent_of_the_mean_size": 3.9, "mean_absolute_difference_in_changes_between_members_as_percent_of_their_mean_size": 7.0}, "CCSD(T) on a cluster against r²SCAN+rVV10": {"on_each_member's_sign": {"agree": 3, "disagree": 0}, "on_each_pair's_order": {"agree": 3, "disagree": 0}, "mean_difference": 0.31, "mean_absolute_difference_as_percent_of_the_mean_size": 52.0, "mean_absolute_difference_in_changes_between_members_as_percent_of_their_mean_size": 7.0}, "RPBE against r²SCAN+rVV10": {"on_each_member's_sign": {"agree": 3, "disagree": 0}, "on_each_pair's_order": {"agree": 2, "disagree": 1}, "mean_difference": 0.553, "mean_absolute_difference_as_percent_of_the_mean_size": 92.7, "mean_absolute_difference_in_changes_between_members_as_percent_of_their_mean_size": 65.1}, "ωB97M-V on a cluster against r²SCAN+rVV10": {"on_each_member's_sign": {"agree": 3, "disagree": 0}, "on_each_pair's_order": {"agree": 3, "disagree": 0}, "mean_difference": 0.17, "mean_absolute_difference_as_percent_of_the_mean_size": 28.5, "mean_absolute_difference_in_changes_between_members_as_percent_of_their_mean_size": 4.7}}}, {"quantity": "the adsorption energy, in eV", "methods_and_checks": ["Plane-wave PAW DFT on slabs in VASP 6.6.1, with no zero-point terms. A learned potential proposed the structures, r²SCAN+rVV10 converged them, and any other method is a single point on those. Where 17 saddles from the same search were set against experiments, mostly for small molecules on silicon and metals, r²SCAN+rVV10's energy from the gas was off by 0.38 eV on average (70% of their mean size), and too low in 16. Against seven measured activation energies of eliminations from silanes, halodisilanes and germanes in the gas, r²SCAN+rVV10 with zero-point terms was off by 0.18 eV on average (8%), and missed our mark on the changes between like reactions (0.28 eV off, or about 100% of their mean size). On those molecules ωB97M-V (7%) and CCSD(T) (5%) met our marks. The highest step of one atom's removal didn't predict the measured activation energies of eight whole etches of Si and SiO₂, and missed our mark. Three of those, all by halogens or their atoms, had a stage for which no path to a stable product was found, and the other five were off by 0.8 eV on average (about 80%). These checks, and any counts of repeated searches, are from calculations in our DFT code, another code. The quickest 26 of 28 steps that were searched afresh in both codes had the same sort of outcome, though in one a search found only a part of the path. Their r²SCAN+rVV10 barriers and other energies differed by a mean 0.018 eV (under 2%), and by at most 0.05 eV but for two reaction energies (0.13 and 0.28 eV), whose searches probably found different products. The other 2 weren't compared. RPBE has no dispersion term, so can put a state that dispersion binds, as it does a large adsorbed molecule, far too high. The methods' agreement is therefore also counted without it. A value “on a cluster” is a hybrid's on the slab, corrected to the named method on a cluster that is cut from it, and so isn't independent of that hybrid's."], "members": [{"member": "HCl", "note": "Its own record lists a doubt.", "r²SCAN+rVV10": -0.41, "CCSD(T) on a cluster": -0.37, "HSE06-D3(BJ)": -0.39, "rev-vdW-DF2": -0.37, "RPBE": 0.11, "ωB97M-V on a cluster": -0.38}, {"member": "HF", "note": "Its own record lists a doubt.", "r²SCAN+rVV10": -0.56, "HSE06-D3(BJ)": -0.45, "rev-vdW-DF2": -0.48, "RPBE": -0.12}, {"member": "H₂O", "note": "Its own record lists a doubt.", "r²SCAN+rVV10": -0.63, "CCSD(T) on a cluster": -0.54, "HSE06-D3(BJ)": -0.54, "rev-vdW-DF2": -0.55, "RPBE": -0.13, "ωB97M-V on a cluster": -0.56}], "agreement": {"margin": 0.03, "all methods but CCSD(T) on a cluster and RPBE and ωB97M-V on a cluster": {"on_each_member's_sign": {"agree": 3, "disagree": 0}, "on_each_pair's_order": {"agree": 3, "disagree": 0}}, "all methods": {"on_each_member's_sign": {"agree": 2, "disagree": 1}, "on_each_pair's_order": {"agree": 2, "disagree": 0, "too_close_to_tell": 1}}, "HSE06-D3(BJ) against r²SCAN+rVV10": {"on_each_member's_sign": {"agree": 3, "disagree": 0}, "on_each_pair's_order": {"agree": 3, "disagree": 0}, "mean_difference": 0.0733, "mean_absolute_difference_as_percent_of_the_mean_size": 13.7, "mean_absolute_difference_in_changes_between_members_as_percent_of_their_mean_size": 40.9}, "rev-vdW-DF2 against r²SCAN+rVV10": {"on_each_member's_sign": {"agree": 3, "disagree": 0}, "on_each_pair's_order": {"agree": 3, "disagree": 0}, "mean_difference": 0.0667, "mean_absolute_difference_as_percent_of_the_mean_size": 12.5, "mean_absolute_difference_in_changes_between_members_as_percent_of_their_mean_size": 18.2}, "RPBE against r²SCAN+rVV10": {"on_each_member's_sign": {"agree": 2, "disagree": 1}, "on_each_pair's_order": {"agree": 2, "disagree": 0, "too_close_to_tell": 1}, "mean_difference": 0.487, "mean_absolute_difference_as_percent_of_the_mean_size": 91.2, "mean_absolute_difference_in_changes_between_members_as_percent_of_their_mean_size": 36.4}, "CCSD(T) on a cluster against r²SCAN+rVV10": {"on_each_member's_sign": {"agree": 2, "disagree": 0}, "on_each_pair's_order": {"agree": 1, "disagree": 0}, "mean_difference": 0.065, "mean_absolute_difference_as_percent_of_the_mean_size": 12.5, "mean_absolute_difference_in_changes_between_members_as_percent_of_their_mean_size": 22.7}, "ωB97M-V on a cluster against r²SCAN+rVV10": {"on_each_member's_sign": {"agree": 2, "disagree": 0}, "on_each_pair's_order": {"agree": 1, "disagree": 0}, "mean_difference": 0.05, "mean_absolute_difference_as_percent_of_the_mean_size": 9.6, "mean_absolute_difference_in_changes_between_members_as_percent_of_their_mean_size": 18.2}}}, {"quantity": "the reaction energy, in eV", "methods_and_checks": ["Plane-wave PAW DFT on slabs in VASP 6.6.1, with no zero-point terms. A learned potential proposed the structures, r²SCAN+rVV10 converged them, and any other method is a single point on those. Where 17 saddles from the same search were set against experiments, mostly for small molecules on silicon and metals, r²SCAN+rVV10's energy from the gas was off by 0.38 eV on average (70% of their mean size), and too low in 16. Against seven measured activation energies of eliminations from silanes, halodisilanes and germanes in the gas, r²SCAN+rVV10 with zero-point terms was off by 0.18 eV on average (8%), and missed our mark on the changes between like reactions (0.28 eV off, or about 100% of their mean size). On those molecules ωB97M-V (7%) and CCSD(T) (5%) met our marks. The highest step of one atom's removal didn't predict the measured activation energies of eight whole etches of Si and SiO₂, and missed our mark. Three of those, all by halogens or their atoms, had a stage for which no path to a stable product was found, and the other five were off by 0.8 eV on average (about 80%). These checks, and any counts of repeated searches, are from calculations in our DFT code, another code. The quickest 26 of 28 steps that were searched afresh in both codes had the same sort of outcome, though in one a search found only a part of the path. Their r²SCAN+rVV10 barriers and other energies differed by a mean 0.018 eV (under 2%), and by at most 0.05 eV but for two reaction energies (0.13 and 0.28 eV), whose searches probably found different products. The other 2 weren't compared. RPBE has no dispersion term, so can put a state that dispersion binds, as it does a large adsorbed molecule, far too high. The methods' agreement is therefore also counted without it. A value “on a cluster” is a hybrid's on the slab, corrected to the named method on a cluster that is cut from it, and so isn't independent of that hybrid's."], "members": [{"member": "HCl", "note": "Its own record lists a doubt.", "r²SCAN+rVV10": 0.59, "CCSD(T) on a cluster": 0.69, "HSE06-D3(BJ)": 0.59, "rev-vdW-DF2": 0.52, "RPBE": 0.13, "ωB97M-V on a cluster": 0.63}, {"member": "HF", "note": "Its own record lists a doubt.", "r²SCAN+rVV10": 0.05, "CCSD(T) on a cluster": 0.1, "HSE06-D3(BJ)": 0.12, "rev-vdW-DF2": 0.04, "RPBE": -0.33, "ωB97M-V on a cluster": 0.1}, {"member": "H₂O", "note": "Its own record lists a doubt.", "CCSD(T) on a cluster": 0.49, "HSE06-D3(BJ)": 0.45, "rev-vdW-DF2": 0.39, "RPBE": 0.06, "ωB97M-V on a cluster": 0.46}]}]}